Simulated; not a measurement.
{"formula": "In2GaF5", "space_group": "C2/c", "property": "dielectric response", "method": {"name": "r²SCAN perturbation theory for the field, and r²SCAN+rVV10 finite displacements for the vibrations, at 0 K", "program": "dft", "known_error": "In our tests against measurements, in r²SCAN, electronic permittivities of main-group and closed-shell compounds were typically 4% too high (65 crystals), and static ones from 20 to 40 were 16% off (20, mostly measured at room temperature)."}, "notes": ["The indices and the reflectance, at normal incidence, hold well below the gap and above the vibrations, and the polarisability is by Clausius and Mossotti's relation. A single permittivity is a mean over directions, and the single index and the reflectance follow from the mean electronic permittivity. The principal indices are listed lowest first, and the birefringence is their spread.", "Tensors have x along a and y in the plane of a and b, and a Born tensor is that of the atom at its site's listed position, with a row for each direction of the field. An element's sites are numbered in the structure's order.", "The listed frequencies are harmonic, at Γ and transverse, with each degenerate set given once. Stability away from Γ wasn't calculated.", "The remaining notes are on the crystal's structure and ground state.", "The gap of a halide in r²SCAN+rVV10 is typically 25 to 35% too narrow, by our tests."], "caution": "The crystal's structure or ground state is in some doubt; see the notes after the results.", "structure": {"cell": {"a": 17.785, "b": 4.967, "c": 7.229, "beta": 123.61}, "sites": [["In", "8f", 0.1591, 0.5361, 0.5122], ["Ga", "4a", 0, 0, 0], ["F", "4e", 0, 0.8447, 0.25], ["F", "8f", 0.062, 0.3107, 0.1622], ["F", "8f", 0.111, 0.1574, 0.6039]], "relaxed_in": "r²SCAN+rVV10", "starting_structure": "a calculated one from the Alexandria database"}, "values": {"static_permittivity": 21.7, "electronic_permittivity": 3.91, "ionic_permittivity": 17.7, "refractive_index": 1.98, "principal_refractive_indices": [1.863, 1.932, 2.127], "birefringence": 0.264, "reflectance_below_the_gap": 0.108, "electronic_polarisability_Å3_per_formula_unit": 15.6, "static_permittivity_tensor": [[22.4, 0, -13.2], [0, 11.8, 0], [-13.2, 0, 30.8]], "electronic_permittivity_tensor": [[3.78, 0, -0.48], [0, 3.73, 0], [-0.48, 0, 4.21]], "born_charges_e": [{"site": "In", "mean": 1.89, "tensor": [[1.92, 0.39, -0.12], [0.26, 1.76, 0], [-0.05, -0.03, 2.0]]}, {"site": "Ga", "mean": 3.58, "tensor": [[3.74, 0.37, 0.44], [-0.12, 3.63, -0.21], [0.25, 0.09, 3.36]]}, {"site": "F1", "mean": -1.43, "tensor": [[-1.44, 0, 0.02], [0, -1.11, 0], [0.08, 0, -1.75]]}, {"site": "F2", "mean": -1.5, "tensor": [[-1.48, -0.42, -0.03], [-0.39, -1.33, -0.57], [-0.04, -0.72, -1.69]]}, {"site": "F3", "mean": -1.46, "tensor": [[-1.59, -0.65, -0.08], [-0.64, -1.68, -0.18], [-0.08, -0.06, -1.11]]}], "infrared_active_frequencies_cm-1": [42, 46, 60, 64, 103, 109, 121, 131, 153, 175, 178, 182, 203, 221, 231, 275, 299, 305, 336, 444, 481, 486, 527, 533], "permittivity_that_each_adds": [1.37, 9.41, 0.27, 0.05, 1.3, 1.5, 0.46, 0.37, 0.0, 1.28, 0.02, 0.28, 0.12, 0.04, 0.12, 0.14, 0.19, 0.04, 0.18, 0.13, 0.12, 0.06, 0.08, 0.21], "other_optical_frequencies_cm-1": [33, 46, 53, 71, 72, 84, 88, 145, 156, 161, 174, 180, 257, 288, 291, 300, 363, 372, 386, 536, 560], "highest_polar_longitudinal_frequency_cm-1": 594}, "ground_state": {"method": "r²SCAN+rVV10", "program": "dft", "energy_above_hull_meV_per_atom": 35, "magnetic_order": "none"}, "notes_on_the_results": {"notes": ["Light that passes straight through the layers has indices of 1.932 and 2.127, which differ by 0.194.", "For a field straight across the layers the static permittivity is 12.7. Of the 17.7 that the ions add to the mean permittivity, 9.41 comes from the vibration at 46 cm⁻¹ (kinetic energy 40% F, 39% In and 20% Ga) and 1.50 from that at 109 cm⁻¹ (44% F, 38% In and 18% Ga). The lowest vibration that adds 0.1 or more is at 42 cm⁻¹ (88% In), and adds 1.37. The polar vibrations' mean frequency, weighted by what each adds and taken over inverse squares, is 56 cm⁻¹.", "The lowest optical vibration's kinetic energy is 100% In, and the highest one's 100% F.", "The structure's symmetry forbids piezoelectricity.", "The remaining notes are on the crystal's structure and ground state.", "The crystal's relaxation moved far from the starting structure."]}, "run_times": {"this_property": ["r²SCAN+rVV10 finite-difference Γ-point phonons with their ground state (16 atoms, 72 k-points): 1.9 min on 16 vCPUs (AMD EPYC).", "r²SCAN DFPT permittivity and Born charges with their ground state (16 atoms, 72 k-points, further k-points of its own for the field's response): 32 s on 16 vCPUs (AMD EPYC).", "Together these used 38 vCPU-minutes."]}}